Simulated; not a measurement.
{"formula": "Tl2AgAuTe2", "space_group": "P-6m2", "property": "Bader charges", "method": {"name": "r²SCAN+rVV10, with Bader's analysis of the density", "program": "our DFT code", "known_error": "In our tests on over 100 crystals, our DFT code's and VASP's mean charges of an element differed by 0.01 e in the median, and by about 0.3 e at most, in perchlorates, where our DFT code's match a calculation with all the electrons."}, "notes": ["Sites are numbered by element in the order of the structure's list, and are given only where an element's atoms differ by 0.05 e or more.", "A Bader charge is not an oxidation state: in a salt it's usually smaller, and in an alloy it also counts how the atoms share the space.", "Our own script averages the atoms' charges, and gives any maximum of the density on a bond between two like atoms of a non-metal or metalloid to those atoms.", "Electrons between the atoms, as in an electride, count as an atom's unless the density has a maximum there.", "The values leave out spin–orbit coupling.", "The remaining notes are on the crystal's structure and ground state.", "r²SCAN+rVV10 puts Cu's and Ag's filled d levels too high, so such a compound's gap is typically 0.6 to 1.1 eV too narrow, and can close."], "values": {"mean_charges_e": {"Tl": 0.47, "Ag": 0.08, "Au": -0.31, "Te": -0.35}, "charges_of_unlike_sites_e": {"Te1": -0.19, "Te2": -0.52}, "mean_basin_volumes_Å3": {"Tl": 29.3, "Ag": 23.1, "Au": 27.0, "Te": 33.2}}, "structure": {"cell": {"a": 4.729, "c": 9.039}, "sites": [["Tl", "2g", 0, 0, 0.2495], ["Ag", "1c", "1/3", "2/3", 0], ["Au", "1f", "2/3", "1/3", 0.5], ["Te", "1d", "1/3", "2/3", 0.5], ["Te", "1e", "2/3", "1/3", 0]], "relaxed_in": "r²SCAN+rVV10", "starting_structure": "a calculated one from the Open Quantum Materials Database"}, "ground_state": {"method": "r²SCAN+rVV10", "program": "our DFT code", "energy_above_hull_meV_per_atom": 22, "magnetic_order": "none"}, "run_times": {"this_property": ["Our DFT code, r²SCAN+rVV10 single point with Bader charges (6 atoms, 726 k-points): 46 s on 4 vCPUs (Intel Xeon)."]}}